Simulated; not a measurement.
{"formula": "CsTc(SO4)2", "space_group": "P-3", "property": "magnetic ground state among collinear orders", "method": {"name": "r²SCAN", "program": "dft", "known_error": "On insulators without a U in our tests, it told rightly whether a magnet has a net moment or is an antiferromagnet in 124 of 135, missed measured ordered moments by 0.4 μB on average, and gave an order to 9 of 22 that really have none. Its competing phases and elements may have used any of our builds. Put on one zero, their energies agreed within 0.13 meV per atom in nine of ten, but about one magnetic run in fifty ended in another state."}, "notes": ["The moments are spins alone, and a site's is that within a sphere whose radius is about 0.4 of its atom's shortest bond. That holds only a third to three quarters of a 4d or 5d ion's spin."], "caution": "Some of these results are doubtful; see the notes after them.", "structure": {"cell": {"a": 4.876, "c": 8.997}, "sites": [["Cs", "1a", 0, 0, 0], ["Tc", "1b", 0, 0, 0.5], ["S", "2d", "1/3", "2/3", 0.3065], ["O", "2d", "1/3", "2/3", 0.1451], ["O", "6g", 0.061, 0.3644, 0.3615]], "relaxed_in": "r²SCAN", "starting_structure": "a calculated one, made by putting other elements into a structure from the Materials Project or the Crystallography Open Database and relaxing it with the learned potential PET-OMat"}, "values": {"magnetic_order": "ferromagnetic", "kind_of_order_is_decided_in_this_method": false, "net_moment_μB_per_formula_unit": 2.0, "magnetisation_T": 0.13, "site_moments_μB": {"Tc": 1.23}, "list_of_orders_from_another_structure_or_filling": [{"order": "parallel spins", "energy_meV_per_magnetic_atom": 0}, {"order": "spins opposed in none of the Tc–Tc pairs at 4.86 Å, none at 4.88 Å and all at 9.00 Å", "energy_meV_per_magnetic_atom": 0.0}, {"order": "spins opposed in none of the Tc–Tc pairs at 4.86 Å, all at 4.88 Å and none at 9.00 Å", "energy_meV_per_magnetic_atom": 0.1}, {"order": "spins opposed in all of the Tc–Tc pairs at 4.86 Å, half at 4.88 Å and none at 9.00 Å", "energy_meV_per_magnetic_atom": 0.8}]}, "ground_state": {"method": "r²SCAN", "program": "dft", "energy_above_hull_meV_per_atom": 21}, "notes_on_the_results": {"notes": ["By their coarse meshes of k-points, the list's energies can be several meV off.", "The runs in the list of orders had another structure, spin state or filling of the orbitals than the ground state, so their energies don't measure the coupling of its spins.", "The lowest orders that were compared lie within 1 meV per magnetic atom of each other, so in this method the crystal would order only below about 10 K, if at all, unless other pairs of spins couple more strongly.", "The magnetic order is undecided, since the lowest states are too close to rank with confidence. One of them has opposed spins and no net moment, and the values are for another.", "This is the lowest state found from 12 collinear starts. The list's distances and energies, per Tc, are from rougher runs with fewer k-points, on one structure close to the final one. With the two compared states relaxed and with the full k-points, the best other state lies within 0.1 meV per Tc of it. In the rougher runs, an opposed order at +0.1 meV per Tc has a gap in r²SCAN that is 0.12 eV wider than parallel spins'.", "Parallel spins gain 157 meV per Tc on leaving the crystal's symmetry, under which the electrons share a degenerate level's orbitals equally. That comes from filling some of those orbitals rather than others, together with the distortion, and mostly from the filling if the atoms hardly move.", "A distortion to a lower symmetry strains the crystal by up to 0.6% and shifts atoms by up to 0.09 Å, which is averaged out in the structure that is given.", "Without a U, the gap in r²SCAN of a compound with moments on an open d shell can be several times too narrow."]}}